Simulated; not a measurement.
{"formula": "Sr4AsS2", "space_group": "Cmcm", "property": "electric field gradients and quadrupole couplings", "method": {"name": "r²SCAN+rVV10", "program": "dft", "known_error": "In our tests on 74 crystals, none a known magnet or with a U, 83 quadrupole couplings lay typically 10% from the measured ones, but small ones can be far off, and in four salts with nearly degenerate d orbitals Fe's Mössbauer splittings were mostly 1.6 to 3 times too large."}, "notes": ["The gradients are for atoms at rest. Vzz is the tensor's principal value of largest size. A coupling is the size of eQVzz/h, for the isotope's tabulated quadrupole moment Q (Stone, IAEA, INDC(NDS)-0833, 2021). A site's number counts its element's sites in the structure's order.", "The gradients are those of the magnetic state, whose order, uneven filling of the orbitals or slight distortion can give a site a gradient or an asymmetry that the structure's symmetry forbids. Where it makes a site's atoms differ, the largest is given. An NQR line leaves out the hyperfine field of that order, which would split it.", "The remaining notes are on the crystal's structure and ground state.", "r²SCAN+rVV10 can give a metal moments that are too large, or that the real one lacks, and can choose the wrong order."], "caution": "Some of these results are doubtful; see the notes after them.", "structure": {"cell": {"a": 4.317, "b": 13.923, "c": 14.295}, "sites": [["Sr", "4a", 0, 0, 0], ["Sr", "4c", 0, 0.4516, 0.25], ["Sr", "8f", 0, 0.2721, 0.6255], ["As", "4c", 0, 0.1145, 0.25], ["S", "8f", 0, 0.3664, 0.057]], "relaxed_in": "r²SCAN+rVV10", "starting_structure": "a calculated one from the Alexandria database"}, "values": {"sites": {"Sr1": {"Vzz_1e21_V_per_m2": 9.7, "asymmetry": 0.19, "isotope": "87Sr", "quadrupole_coupling_size_MHz": 71.6, "highest_NQR_line_MHz": 11.9}, "Sr2": {"Vzz_1e21_V_per_m2": -1.51, "asymmetry": 0.92, "isotope": "87Sr", "quadrupole_coupling_size_MHz": 11.1, "highest_NQR_line_MHz": 1.72}, "Sr3": {"Vzz_1e21_V_per_m2": 2.11, "asymmetry": 0.7, "isotope": "87Sr", "quadrupole_coupling_size_MHz": 15.6, "highest_NQR_line_MHz": 2.49}, "As": {"Vzz_1e21_V_per_m2": -9.65, "asymmetry": 0.88, "Vzz_axis": "along a", "isotope": "75As", "quadrupole_coupling_size_MHz": 72.6, "highest_NQR_line_MHz": 40.7}, "S": {"Vzz_1e21_V_per_m2": 0.45, "asymmetry": 0.54, "isotope": "33S", "quadrupole_coupling_size_MHz": 0.762, "highest_NQR_line_MHz": 0.399}}}, "ground_state": {"method": "r²SCAN+rVV10", "program": "dft", "energy_above_hull_meV_per_atom": 74, "magnetic_order": "ferromagnetic", "kind_of_order_is_decided_in_this_method": false}, "notes_on_the_results": {"notes": ["By Löwdin's projections, As's p orbital along the axis of Vzz holds 1.41 electrons, and the two across it 1.33 each on average. These counts move charge from anions to cations, so they compare only between sites with like neighbours, and to about 0.03 electron. In our tests an imbalance of under 0.2 electron followed the gradient poorly.", "At Sr1, Sr2, Sr3 and S, a coarser mesh of k-points may change the gradient by up to a quarter, or by 0.04 × 10²¹ V/m² where it is small.", "Where the asymmetry is near 1, Vzz's sign and axis say little.", "The remaining notes are on the crystal's structure and ground state.", "The magnetic order is undecided, since a rougher run with opposed spins, which are slight within the atomic spheres, ended near or below parallel spins and wasn't followed up.", "The ground state's bands, in r²SCAN+rVV10, touch or overlap only slightly, and that functional can close a real gap."]}, "run_times": {"this_property": ["r²SCAN+rVV10 single point with electric field gradients, 2 runs (14 atoms, spin-polarised): 54 s (216 k-points) and 64 s (450 k-points) on 16 vCPUs (Intel Xeon).", "r²SCAN+rVV10 single point (14 atoms, 216 k-points, spin-polarised): 1.9 min on 16 vCPUs (Intel Xeon).", "Together these used 63 vCPU-minutes."]}}